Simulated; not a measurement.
{"formula": "Gd2Ru2O7", "space_group": "Fd-3m", "property": "barrier to an ion's migration", "of": {"ion": "Gd", "charge": 3, "mechanism": "vacancy", "path": "the easiest"}, "method": {"name": "r²SCAN in a supercell, on paths from nudged elastic bands in the learned potential PET-OMat", "program": "The DFT code, with UPET 0.3.1 and ASE 3.30 for the paths", "known_error": ""}, "notes": ["The barrier is the least energy, above the lowest form of one isolated vacancy, at which the hops that were found join into an endless path. The energy to make the vacancy, its binding to other defects, and zero-point motion are left out.", "The potential's own figures and the size corrections come from structures that the learned potential PET-OMat relaxed and DFT didn't. The potential was trained on PBE, and has no notion of charge.", "Each energy has its own size correction, for the strain between the defect and its periodic copies, which the potential finds in a cell of 176 atoms. By a sum over point charges, the charge's interaction with its copies makes the barrier too high by about 0.8 eV divided by the static permittivity, which wasn't calculated.", "For such a defect a potential can be much farther from DFT than for a simple ion in a salt. PET-OMat takes no spins as input, and learned mostly from parallel ones.", "The search follows a limited number of forms and hops, and can miss a lower path.", "Fixed settings of the search for hops, unless a run says otherwise: BFGS relaxes the defect's forms to 0.015 eV/Å or for 150 steps, whichever comes first. Each hop is first relaxed halfway along, in up to 5 of the roomiest ways past the atoms in between. Only hops that may bear on a barrier, and a few more, get a band, by one of those ways. Another way gets one only if its middle lies below that band's top, so a lower way can be missed. A band starts with 5 to 9 images between its ends, and has springs of 1 eV/Å² and the improved tangent. FIRE moves it to 0.3 eV/Å or for 25 steps, and then, with its top image climbing and looser limits for the others, to 0.04 eV/Å or for 80 steps. A band that passes a resting place is split there. A top image that hasn't settled is then moved on its own, by BFGS. A hop is given up if its ends relax to other places, if over 0.12 eV/Å is left on its top image, or if an atom jumps over 2.2 Å between images. In a larger cell BFGS relaxes each form and saddle to 0.01 eV/Å or for 110 steps, with a saddle kept from moving along its unstable mode, or along its band if none is found. It counts as lost there if its fastest atom's distance to one of its 4 nearest neighbours changes by over 0.3 Å. Any band still running 120 minutes into the search is stopped, and so is any relaxation at 180 minutes.", "Fixed settings of the denser bands in PET-OMat: up to 12 hops that still have no saddle, and may decide the easiest path or the barrier that was asked for, get such bands from two starts, and keep the lower. Those have 7 to 35 images between their ends, whatever number the run has set, and springs of 5 eV/Å². FIRE moves them whole for up to 250 steps, and only then do their top images climb, by BFGS. They are given up 220 minutes into the search, and in this potential the search's other two limits on time are 180 minutes longer than usual.", "Fixed settings of DFT's correction of a hop: it takes up to 10 quasi-Newton steps, which start from the potential's force constants and move no atom over 0.2 Å. They end once the next is predicted to change the energy by under 0.02 eV, or 0.06 after the last that is allowed, and that change is added. A saddle whose first forces reach 0.15 eV/Å (rms) is also tested by a step off it, if any step is left.", "The remaining notes are on the crystal's structure and ground state.", "r²SCAN can choose the wrong magnetic order, or give one to a crystal that really has none."], "caution": "The crystal's structure or ground state is in some doubt; see the notes after the results.", "values": {"barrier_eV": 2.59, "path_crosses_the_crystal": "in all three directions", "hops_calculated_in_DFT": [{"between": "two Gd sites", "length_Å": 3.62, "direction": "along ⟨110⟩", "saddle_above_the_lowest_form_eV": 2.59}], "neighbours_of_the_moving_ion": {"at_the_limiting_saddle": "4 O at 2.07 to 2.27 Å, 1 more O at 2.65 Å and 2 Ru at 2.73 to 3.17 Å", "nearest_other_atom_there": "O at 2.78 Å", "nearest_O_there_had_they_not_moved": "1.81 to 2.13 Å", "nearest_O_when_it_is_on_its_lattice_site": "8 at 2.22 to 2.48 Å"}, "size_correction_in_the_barrier_eV": -0.08, "by_the_learned_potential_alone": {"barrier_eV": 2.32, "energies_along_the_limiting_hop_without_size_correction_eV": [0.0, 0.39, 1.5, 2.26, 2.4, 2.31, 1.55, 0.36, 0.01], "limiting_hop_bows_by_Å": 1.1}}, "structure": {"origin_choice": 2, "cell": {"a": 10.233}, "sites": [["Gd", "16c", 0, 0, 0], ["Ru", "16d", 0.5, 0.5, 0.5], ["O", "8a", 0.125, 0.125, 0.125], ["O", "48f", 0.416, 0.125, 0.125]], "relaxed_in": "r²SCAN", "starting_structure": "a calculated one from the Materials Project"}, "ground_state": {"method": "r²SCAN", "program": "dft", "energy_above_hull_meV_per_atom": 0, "magnetic_order": "antiferromagnetic", "kind_of_order_is_decided_in_this_method": false}, "notes_on_the_results": {"notes": ["The supercell has 88 atoms and repeats every 10.2 Å, with the crystal's lattice held. The vacancy is made by removing Gd³⁺, against a uniform background charge, so no polaron goes with it. The crystal's gap is too narrow to tell whether the vacancy keeps that charge, or passes some of it to the bands.", "The supercell's net moment is 6.5 μB with the vacancy at rest, and 6.6 at the saddle, where the moving Gd has 6.7. Each was started from one pattern of spins, and other states of the spins or orbitals, which weren't searched, could shift the barrier. Hops that differ only in the spins of their two sites count as one, so another of them may be lower.", "On the potential's vacancy and saddle, r²SCAN found forces of 0.36 eV/Å (rms). Relaxing them in r²SCAN moved atoms by up to 0.17 Å. That took 3 steps for the vacancy and 6 steps for the saddle.", "In the supercell the potential has 2.40 eV for the saddle that limits its own easiest path, and on the same structures, with no atom moved, a second potential, MACE-MPA-0, has 2.42 eV.", "The remaining notes are on the crystal's structure and ground state.", "The magnetic order is undecided, since the states that were compared may fill their orbitals differently.", "In its magnetic order, a distortion shifts atoms by up to 0.02 Å, which is averaged out in the structure that is given.", "Without a U, the gap in r²SCAN of a compound with moments on an open d shell can be several times too narrow.", "The ground state leaves out spin–orbit coupling, which is strong on Ru, and can change or remove the moments, and with them the order and any gap."]}, "run_times": {"this_property": ["The learned potential PET-OMat, relaxations and nudged elastic bands for a vacancy's hops, then single points of the smaller cell in MACE-MPA-0 (87 atoms, at least 1 path, minima and saddles relaxed again with 175 atoms): 2.8 min on 16 vCPUs (AMD EPYC).", "The learned potential PET-OMat, finite-difference Hessian to precondition DFT's steps, 2 runs (87 atoms): 90 to 91 s each on 4 vCPUs (AMD EPYC).", "r²SCAN single point, 11 runs (87 atoms, 4 k-points, spin-polarised, charged cell): 42 to 64 s each on 16 vCPUs (AMD EPYC), summing to 9.2 min.", "Together these used 3.4 vCPU-hours."]}}